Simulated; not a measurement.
{"series": "Rh(EtCp)(chd)* → Rh(cyclo[CH2CHCHCHCHCH])(EtCp)* + H* (EtCp is ethylcyclopentadienyl, C7H9) (chd is 1,3-cyclohexadiene, C6H8) on Rh(211)", "what_changes": "the layer that covers the face", "about": "These values are gathered from the members' own records, and the series may have further members that aren't given here. A pair of members is compared in the methods that have both. The methods disagree on it if two put it in opposite orders, each by more than any stated margin, and it's otherwise too close to tell if one is within that margin. Signs are counted likewise. A percentage is null where the mean size is within the margin. Agreement between methods doesn't show that they're right.", "quantities": [{"quantity": "the top above the free molecule, in eV", "methods_and_checks": ["Plane-wave PAW DFT. rev-vdW-DF2 made the structures and vibrations, from starts that learned potentials proposed, and r²SCAN+rVV10, optB88-vdW and RPBE are single points on those structures. optB88-vdW is close kin to rev-vdW-DF2, so their agreement shows little. RPBE has no dispersion, so it binds large fragments too weakly, to the slab and to each other. A star marks what is adsorbed. Energies are electronic, with no zero-point energy unless they say so. PET-MAD ran with D3 dispersion. A covered cell keeps its whole layer, and no barrier to getting through that is counted. Against 15 barriers of small molecules on Ru, Rh, Ir and NiAl, derived from measurements (three are those of functionals that match molecular beams, one of them RPBE), the mean absolute error was 0.41 eV (46% of the mean size) in rev-vdW-DF2, 0.50 (55%) in r²SCAN+rVV10, 0.35 (39%) in optB88-vdW and 0.16 (18%) in RPBE. On average rev-vdW-DF2 put the 7 from the gas 0.56 eV (77%) too low, the 5 splittings on the surface 0.29 eV (31%) too low and the 3 recombinations 0.28 eV (22%) too high. In rev-vdW-DF2, 29 differences between them of over 0.2 eV (0.87 on average) were 58% off, and 86% had the right sign. So rev-vdW-DF2 missed our pass mark (0.2 eV and 25%, with differences under 50% off and 85% right in sign). RPBE met it. Trends between faces are barely tested. No measured case had a halogen, a precursor or a large ligand, or was on Mo or a silicide. That check is of clean faces. Among spectators only two values were checked, water's binding among O on Ru and CO's barrier to burning among O on Rh (with 0.44 of a layer, against the measured 0.5), and the mean absolute error was 0.18 eV (20% of the mean size) in rev-vdW-DF2, 0.33 (37%) in r²SCAN+rVV10, 0.18 (21%) in optB88-vdW and 0.27 (30%) in RPBE. These are too few for a pass."], "members": [{"member": "none", "rev-vdW-DF2": -3.08, "r²SCAN+rVV10": -3.68, "optB88-vdW": -2.93, "RPBE": 0.18}, {"member": "(EtCp)*, 2 in the cell, or 1.1 a nm² (EtCp is ethylcyclopentadienyl, C7H9)", "note": "Its own record lists doubts.", "rev-vdW-DF2": -2.66, "r²SCAN+rVV10": -3.23, "optB88-vdW": -2.56, "RPBE": 0.69}, {"member": "CO*, 13 in the cell, or 7.3 a nm²", "note": "Its own record lists doubts.", "rev-vdW-DF2": -1.3, "r²SCAN+rVV10": -1.74, "optB88-vdW": -1.36, "RPBE": 2.68}, {"member": "NH*, 14 in the cell, or 7.9 a nm²", "note": "Its own record lists doubts.", "rev-vdW-DF2": 0.58, "r²SCAN+rVV10": 0.4, "optB88-vdW": 0.36, "RPBE": 2.24}, {"member": "O*, 14 in the cell, or 7.9 a nm²", "note": "Its own record lists doubts. ", "rev-vdW-DF2": -0.21, "r²SCAN+rVV10": -0.83, "optB88-vdW": -0.22, "RPBE": 3.05}, {"member": "H*, 20 in the cell, or 11.2 a nm²", "note": "Its own record lists doubts.", "rev-vdW-DF2": -2.75, "r²SCAN+rVV10": -3.52, "optB88-vdW": -2.46, "RPBE": 0.77}], "agreement": {"margin": 0.05, "all methods but RPBE": {"on_each_member's_sign": {"agree": 6, "disagree": 0}, "on_each_pair's_order": {"agree": 14, "disagree": 1}}, "all methods": {"on_each_member's_sign": {"agree": 1, "disagree": 5}, "on_each_pair's_order": {"agree": 12, "disagree": 3}}, "r²SCAN+rVV10 against rev-vdW-DF2": {"on_each_member's_sign": {"agree": 6, "disagree": 0}, "on_each_pair's_order": {"agree": 15, "disagree": 0}, "mean_difference": -0.53, "mean_absolute_difference_as_percent_of_the_mean_size": 30.1, "mean_absolute_difference_in_changes_between_members_as_percent_of_their_mean_size": 12.9}, "optB88-vdW against rev-vdW-DF2": {"on_each_member's_sign": {"agree": 6, "disagree": 0}, "on_each_pair's_order": {"agree": 14, "disagree": 1}, "mean_difference": 0.0417, "mean_absolute_difference_as_percent_of_the_mean_size": 7.8, "mean_absolute_difference_in_changes_between_members_as_percent_of_their_mean_size": 12.1}, "RPBE against rev-vdW-DF2": {"on_each_member's_sign": {"agree": 1, "disagree": 5}, "on_each_pair's_order": {"agree": 12, "disagree": 3}, "mean_difference": 3.17, "mean_absolute_difference_as_percent_of_the_mean_size": 179.9, "mean_absolute_difference_in_changes_between_members_as_percent_of_their_mean_size": 45.7}}}]}